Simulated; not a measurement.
{"formula": "SrMnF5", "space_group": "C2/c", "property": "altermagnetism and spin splitting", "method": {"name": "r²SCAN+U (U = 1.7 eV on Mn)", "program": "dft", "known_error": "Its classing of a given order agreed with a second analysis for all 137 antiferromagnets in our tests, and r²SCAN overstated the largest splitting by 40% in the one metal that we set against photoemission (Yang et al., arXiv:2405.12575)."}, "notes": ["These values belong to the calculated collinear order, which may well not be the real one, and another order would have others.", "In the calculated order, spins are opposed in all of the Mn–Mn pairs at 3.73 Å and in none at 5.37 Å. The real crystal's pattern can be another.", "The remaining notes are on the crystal's structure and ground state.", "In our tests on five chlorides and bromides, the gap in r²SCAN with a U was up to 1.5 eV too narrow. We have tested no fluoride, whose gap may be several eV too narrow.", "r²SCAN+U can choose the wrong magnetic order, or give one to a crystal that really has none."], "caution": "Some of these results are doubtful; see the notes after them.", "values": {"is_altermagnet": true, "largest_spin_moment_within_a_sphere_μB": 3.26, "wave_type": "d", "mean_splitting_in_the_top_1_eV_of_filled_states_eV": 0.022, "mean_splitting_in_the_bottom_1_eV_of_empty_states_eV": 0.029, "largest_splitting_in_those_filled_states_eV": 0.059, "is_clearly_below_other_sorts_of_order": false, "best_other_order_less_best_altermagnet_meV_per_magnetic_atom": 0.0}, "structure": {"cell": {"a": 6.249, "b": 8.725, "c": 7.459, "beta": 100.32}, "sites": [["Sr", "4e", 0, 0.3832, 0.25], ["Mn", "4a", 0, 0, 0], ["F", "4e", 0, 0.1064, 0.25], ["F", "8f", 0.1128, 0.1778, 0.6062], ["F", "8f", 0.2048, 0.4382, 0.995]], "relaxed_in": "r²SCAN+U (U = 1.7 eV on Mn)", "starting_structure": "a calculated one from the Alexandria database"}, "ground_state": {"method": "r²SCAN+U", "program": "dft", "energy_above_hull_meV_per_atom": 10, "magnetic_order": "antiferromagnetic"}, "notes_on_the_results": {"notes": ["It is an altermagnet, of d-wave type. No translation or inversion takes one spin's atoms to the other's, but a twofold rotation does. So the two spins' bands are split, with a sign that changes across two surfaces through Γ. Of the orders that were searched, the best that isn't an altermagnet lies within 0.5 meV per Mn of it, which is too close to rank. That compares the best order of each sort on the structure and k-points of the search's rougher runs, and so leaves out what each gains by relaxing. An order that alternates from cell to cell is no altermagnet. For each of the 5 distinct ways to double the cell, the one that is most like this order was also run, with no atom moved from this order's own relaxed structure. The lowest of those, which alternates across the (010) planes, lies within 0.5 meV per Mn of it, which is too close to rank. The energy that is given for the best other order counts the lowest of the doubled cells too.", "The splittings leave out spin–orbit coupling, and are between each band and the same band of the other spin at its k-point. A mean splitting is over a mesh of 1,009 k-points that is skewed to keep off the planes where symmetry allows no splitting. The largest splitting found in the top 1 eV of the filled states is 0.059 eV, between −0.14 and −0.08 eV from the valence top, at the zone-boundary point k = (0.5, 0.5, 0). Bands are paired in order of energy, which understates a splitting where they cross. Here k is in the reciprocal axes of the conventional cell.", "The remaining notes are on the crystal's structure and ground state.", "The crystal lies 10 meV per atom above another structure of this formula, one built by analogy with a form of CaMnF₅, in space group C2/c too but with its atoms arranged differently."]}, "run_times": {"this_property": ["r²SCAN+U single point with band energies (14 atoms, 216 k-points, bands at 504 k-points, spin-polarised): 40 s on 16 vCPUs (AMD EPYC).", "r²SCAN+U single point, 6 runs (spin-polarised): from 15 s (14 atoms, 144 k-points) to 48 s (28 atoms, 72 k-points) on 16 vCPUs (AMD EPYC), summing to 2.6 min.", "Together these used 52 vCPU-minutes."]}}